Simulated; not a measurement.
{"formula": "Eu3GdO4Cl4", "space_group": "Pmm2", "property": "effective masses", "method": {"name": "r²SCAN without spin–orbit coupling or phonons, as the bare bands' conductivity masses, averaged over each edge's carriers at 300 K", "program": "The DFT code and BoltzTraP2 26.3.1", "known_error": "Our tests don't cover masses that fail their checks, or that are from a gap under 0.1 eV."}, "notes": ["Carrier masses, by BoltzTraP2 on the DFT code's bands in r²SCAN without spin–orbit coupling, whose gap is 0.08 eV. They are averaged over the carriers in all of a band edge's valleys at 300 K, with one relaxation time. Below, k is in the reciprocal axes of the conventional cell. The figures in these notes are only a guide, and aren't given as values.", "Values are capped at 50 mₑ. A heavier mass is only rough, and the interpolation's noise can make it far too light.", "The remaining notes are on the crystal's structure and ground state.", "r²SCAN puts Eu's filled 4f levels too high, which narrows the gap of a compound of divalent Eu or closes it, and its volume can be 5% too small. It also binds trivalent Eu too weakly, by about 0.6 eV for each Eu atom beyond its usual error, in our test against measurement.", "Beside the open 4f shell of trivalent Ce, Eu or Yb, the gap in r²SCAN usually opens at the 4f levels, and was 4 to 8 times too narrow in our tests on five oxides.", "r²SCAN can choose the wrong magnetic order, or give one to a crystal that really has none."], "caution": "Some of these results are doubtful; see the notes after them.", "values": {"electron_mass_mₑ": null, "hole_mass_mₑ": null}, "structure": {"cell": {"a": 3.93, "b": 7.859, "c": 6.88}, "sites": [["Eu", "1a", 0, 0, 0], ["Eu", "2h", 0.5, 0.2498, 0.3474], ["Gd", "1b", 0, 0.5, 0.0042], ["O", "1c", 0.5, 0, 0.1739], ["O", "1d", 0.5, 0.5, 0.1717], ["O", "2g", 0, 0.2502, 0.1729], ["Cl", "1a", 0, 0, 0.5426], ["Cl", "1b", 0, 0.5, 0.5421], ["Cl", "2h", 0.5, 0.2523, 0.8069]], "relaxed_in": "r²SCAN", "starting_structure": "a guess, made by putting other elements into another crystal's structure, and relaxing or resizing it with learned potentials"}, "ground_state": {"method": "r²SCAN", "program": "dft", "energy_above_hull_meV_per_atom": 1, "magnetic_order": "ferromagnetic", "kind_of_order_is_decided_in_this_method": false}, "notes_on_the_results": {"notes": ["Electrons, whose edge lies at the zone-boundary point k = (0, 0, 0.5): 2.72 mₑ along a, 3.44 along b and 410 along c, with a harmonic mean of 4.54. Their density-of-states mass, that of one band with both spins which would hold as many carriers as all their valleys do, is 3.38 mₑ. At the edge's own wavevector, the next band of its spin lies 0.11 eV higher. Among the states within 0.1 eV of the edge, that vertical distance falls to about 0.04 eV. The other spin's edge lies about 3.73 eV higher.", "Holes, whose edge lies at the zone-boundary point k = (0, 0, 0.5): 1.76 mₑ along a, 2.03 along b and 59 along c, with a harmonic mean of 2.79. Their density-of-states mass, that of one band with both spins which would hold as many carriers as all their valleys do, is 3.57 mₑ. Two bands of one spin meet at the edge, to within 5 meV. The other spin's edge lies about 0.67 eV lower.", "With a gap under 0.1 eV the masses are unsure, since a slight error in the levels could close it, or change a light mass greatly.", "The remaining notes are on the crystal's structure and ground state.", "Its Eu has a moment of about 6 μB, which marks it as trivalent, or nearly so. The real trivalent ion has no moment in its ground state, since its orbital moment, which is left out here, cancels its spin. r²SCAN also puts its one empty majority-spin 4f level at or just above the Fermi level, which closes any real gap or makes it far too narrow.", "The magnetic order is undecided, since the lowest states are too close to rank with confidence."]}, "run_times": {"this_property": ["r²SCAN single point with band energies, 5 runs (12 atoms, 480 k-points, spin-polarised): from 66 s (bands at 172 k-points) to 95 s (bands at 320 k-points) on 16 vCPUs (Intel Xeon), summing to 6.5 min.", "BoltzTraP2, band interpolation and Boltzmann transport (12 atoms, 9 bands, 360 irreducible k-points): 6 s on 4 vCPUs (Intel Xeon).", "Together these used 1.7 vCPU-hours."]}}